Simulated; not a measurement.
{"formula": "YAgMgF6", "space_group": "P4_2nm", "property": "point defect", "of": {"defect": "Zr on Y's site"}, "method": {"name": "DD-RSH-CAM supercell at one k-point, with the atoms held where r²SCAN left them after a search in PBEsol, and corrected for its size", "program": "VASP 6.6.1, with our DFT code for the band gap and the permittivities, and pydefect 0.10.1 for the correction", "known_error": "Seventeen donors' levels were 0.19 eV from measured ones on average, but the six deeper than 0.1 eV were 0.4 off and the worst 1.7."}, "notes": ["Charges from +1 to −1 were calculated, in a supercell of 72 atoms whose images lie 10.2 Å apart. There, at one mean-value k-point, away from Γ, VASP relaxed twelve defect structures with PBEsol, and then, with r²SCAN, the best at each charge that the defect held. A relaxation stops, often at its first step in the second functional, once it is predicted to gain under 4 meV more in the first or 8 meV in the second, and that gain is counted. One that runs out of steps may have up to 50 meV left. The size correction (after Kumagai and Oba) uses a static permittivity of 6.0 to 7.1 by axis.", "VASP then ran DD-RSH-CAM on three of the defect's structures and on the perfect cell, with the atoms held. Those are the states that were stable in r²SCAN or might become so, with any other spin that lay lowest in PBEsol but that neither of the two could hold, and the hybrid hasn't tested any other charge. The valence-band top is the perfect cell's highest level, moved by r²SCAN's step from its k-point to the true top, and the gap of 8.8 eV is DD-RSH-CAM's by our DFT code. DD-RSH-CAM's share of exact exchange falls from 100% at short range to 44% at long range, which is the inverse of the crystal's electronic permittivity, and is half way between at 0.3 Å.", "Where Zr has a partly filled d or f shell, its levels are less sure, since its structures and spins come from semilocal functionals, and a hybrid too can misplace such a shell.", "Only the nearest neighbours are listed, so longer bonds may be left out.", "The remaining notes are on the crystal's structure and ground state.", "r²SCAN puts Cu's and Ag's filled d levels too high, so such a compound's gap is typically 1 to 2 eV too narrow, and can close."], "caution": "Some of these results are doubtful; see the notes after them.", "values": {"host_band_gap_eV": 8.78, "stable_charges": [1, 0, -1], "transition_levels": [{"charges": "+1/0", "above_valence_band_eV": 6.81, "below_conduction_band_eV": 1.97}, {"charges": "0/-1", "above_valence_band_eV": 7.65, "below_conduction_band_eV": 1.14}]}, "structure": {"cell": {"a": 5.111, "c": 10.054}, "sites": [["Ag", "2a", 0, 0, 0], ["Y", "2a", 0, 0, 0.3283], ["Mg", "2a", 0, 0, 0.6669], ["F", "4c", 0.1736, 0.1736, 0.5092], ["F", "4c", 0.2011, 0.2011, 0.8031], ["F", "4c", 0.2267, 0.2267, 0.1856]], "relaxed_in": "r²SCAN", "starting_structure": "a calculated one from the Alexandria database"}, "ground_state": {"method": "r²SCAN", "program": "our DFT code", "energy_above_hull_meV_per_atom": 92, "magnetic_order": "none"}, "notes_on_the_results": {"notes": ["As the Fermi level rises through the gap, the defect's charge goes from +1 to 0, then −1. (+1/0) lies 6.81 eV above the valence-band top and 1.97 eV below the conduction-band bottom. (0/−1) lies 7.65 eV above the valence-band top and 1.14 eV below the conduction-band bottom.", "Counting from the valence-band top, the study from r²SCAN's energies, in HSE06's gap of 4.9 eV, has (+1/0) at 3.92 eV; (0/−1) at 4.40 eV. That puts (+1/0) 1.01 eV and (0/−1) 0.53 eV below HSE06's conduction-band bottom.", "At a charge of +1, it has 6 F at 2.03 to 2.06 Å, where Y had 6 F at 2.17 to 2.21 Å. At a charge of 0, with one unpaired electron and 85% of the atoms' spin on one Zr and one Ag, it has 6 F at 2.04 to 2.16 Å, where Y had 6 F at 2.17 to 2.21 Å. At a charge of −1, it has 6 F at 2.05 to 2.23 Å, where Y had 6 F at 2.17 to 2.21 Å, and one F atom has moved 1.1 Å off its site.", "In the study in r²SCAN, the last electron at a charge of −1 is bound hardly more deeply, if at all, than one that traps itself in the perfect crystal, which gains 0.57 eV with its self-interaction avoided. So it may belong or pass to the host, and that charge may not be stable. In our tests on seven alkali halides, DD-RSH-CAM's gap was within 0.45 eV of the measured one in five, and 0.8 and 1.3 eV too wide in the two fluorides. So this gap may be too wide, and levels may lie nearer one edge or both than is given."]}, "run_times": {"this_property": ["Our DFT code, r²SCAN DFPT permittivity and Born charges with their ground state (18 atoms, 75 k-points, further k-points of its own for the field's response): 26 s on 16 vCPUs (AMD EPYC).", "Our DFT code, RPA@r²SCAN dielectric matrix at one q-point with its ground state (18 atoms, 4 k-points, 1,095 empty bands, 150 eV screening cutoff): 33 s on 16 vCPUs (Intel Xeon).", "Our DFT code, DD-RSH-CAM single point (18 atoms, 18 k-points): 57 s on 16 vCPUs (Intel Xeon).", "Our DFT code, DD-RSH-CAM's screened stand-in single point with band energies (18 atoms, 18 k-points, bands at 1 k-point): 78 s on 16 vCPUs (Intel Xeon).", "Our DFT code, r²SCAN single point (18 atoms, 75 k-points): 9 s on 4 vCPUs (Intel Xeon).", "Our DFT code, HSE06 single point with band energies (18 atoms, 18 k-points, bands at 1 k-point): 32 s on 16 vCPUs (AMD EPYC).", "Our DFT code, r²SCAN single point with band energies (18 atoms, 64 k-points, bands at 4 k-points): 12 s on 4 vCPUs (Intel Xeon).", "Our DFT code, r²SCAN DFPT Γ-point phonons, permittivity and Born charges with their ground state (18 atoms, 75 k-points, further k-points of its own for the field's response): 54 s on 16 vCPUs (AMD EPYC).", "pydefect, finite-size charge corrections, 13 runs: 2 to 3 s each on 4 vCPUs, summing to 36 s.", "Its runs, timed or not, include those on the perfect crystal, and the semilocal search for the defect's structures."]}}